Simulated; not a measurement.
{"formula": "Sr2CuO2(CO3)", "space_group": "I-42m", "property": "relaxed structure and formation energy", "method": {"name": "r²SCAN", "program": "dft", "known_error": "On oxides and halides in our tests, it missed measured formation enthalpies by 0.07 eV per atom and volumes by 1% on average. Its competing phases and elements may have used any of our builds. Put on one zero, their energies agreed within 0.13 meV per atom in nine of ten, but about one magnetic run in fifty ended in another state."}, "notes": ["A learned potential took the relaxation's first steps, and DFT finished it. No distortion of lower symmetry was looked for, except any that an order of spins or orbitals brings, so the crystal may be unstable against one.", "The hull is built from a list of measured and predicted phases of these elements, in the same method. Most of those were relaxed by a learned potential and then loosely by DFT, which in a few left the potential's cell as it was.", "In our tests the cohesive energies of 22 transition metals missed by 0.4 eV per atom on average, and a compound carries its elements' errors in proportion.", "A label such as Cu1 counts that element's sites, in the structure's order.", "r²SCAN can choose the wrong magnetic order, or give one to a crystal that really has none."], "caution": "Some of these results are doubtful; see the notes after them.", "values": {"formation_energy_eV_per_atom": -2.2, "energy_above_hull_meV_per_atom": 31, "cohesive_energy_eV_per_atom": 5.46, "band_gap_eV": 0.38, "gap_is_direct": false, "least_direct_gap_eV": 1.13, "density_g_per_cm3": 4.79, "volume_Å3_per_atom": 12.74, "magnetic_order": "ferrimagnetic", "kind_of_order_is_decided_in_this_method": true, "net_moment_μB_per_formula_unit": 0.0, "dimensions_of_bonding": 3, "is_polar": false, "nearest_neighbours_Å": {"C–O": 1.29, "Cu–O": 1.93, "Sr–O": 2.55}, "neighbours": {"Sr": "8 O at 2.55 to 2.85 Å [2 more O at 3.39 Å]", "Cu1": "6 O (4 at 1.96 and 2 at 2.44 Å) [CuO₆ octahedron, uneven bonds]", "Cu2": "4 O at 1.93 Å [CuO₄ square]", "C": "3 O at 1.29 Å", "O1": "1 C at 1.29 Å, 1 Cu at 2.44 Å (C–O–Cu 180°) and 4 Sr at 2.85 Å", "O2": "1 C at 1.29 Å and 2 Sr at 2.60 Å", "O3": "2 Cu at 1.93 and 1.96 Å (177° apart) and 4 Sr (2 at 2.55 and 2 at 2.63 Å)"}, "shortest_distances_of_other_pairs_Å": {"Sr–Cu": 3.24, "Sr–Sr": 3.42, "Cu–Cu": 3.89}, "lowest_mixture_of_other_formulas": [{"formula": "SrCO3", "space_group": "Pnma", "share_of_atoms": 0.556, "formation_energy_eV_per_atom": -2.464, "structure_is_from": "the Materials Project"}, {"formula": "SrCuO2", "space_group": "Cmcm", "share_of_atoms": 0.444, "formation_energy_eV_per_atom": -1.941, "structure_is_from": "the Materials Project"}], "energy_above_that_mixture_meV_per_atom": 31}, "structure": {"cell": {"a": 5.498, "c": 15.173}, "sites": [["Sr", "8h", 0, 0.5, 0.1126], ["Cu", "2a", 0, 0, 0], ["Cu", "2b", 0, 0, 0.5], ["C", "4e", 0, 0, 0.246], ["O", "4e", 0, 0, 0.161], ["O", "8i", 0.1439, 0.1439, 0.2877], ["O", "8i", 0.2478, 0.2478, 0.5039]], "relaxed_in": "r²SCAN", "before_relaxation": {"source": "a calculated one from the Alexandria database", "space_group": "I-42m", "cell": {"a": 5.552, "c": 15.434}, "sites": [["Sr", "8h", 0, 0.5, 0.1123], ["Cu", "2a", 0, 0, 0], ["Cu", "2b", 0, 0, 0.5], ["C", "4e", 0, 0, 0.2484], ["O", "4e", 0, 0, 0.1641], ["O", "8i", 0.1438, 0.1438, 0.29], ["O", "8i", 0.2479, 0.2479, 0.5051]]}}, "notes_on_the_results": {"notes": ["Through its 8 O, Sr shares faces with 3 Sr and 2 Cu, edges with 2 Sr and 2 Cu, and corners with 6 Sr and 4 C. Through its 6 O, Cu1 shares faces with 8 Sr, and corners with 4 Cu (Cu–O–Cu 177°) and 2 C. Through its 4 O, Cu2 shares edges with 8 Sr, and corners with 4 Cu (Cu–O–Cu 177°). Through its 3 O, C shares corners with 8 Sr and 1 Cu.", "The formation energy is relative to fcc Sr (ferromagnetic in r²SCAN, unlike the real metal; the moments lower that metal by about 8 meV per Sr atom), fcc Cu, graphite and O₂ molecules.", "Another structure of this formula, one from the Materials Project in space group I-4, lies 8 meV per atom below the crystal. That structure has a formation energy of −2.208 eV per atom and 12.7 Å³ per atom, and is listed with 36 atoms in its primitive cell. On its own mesh of k-points, that structure's gap is 0.8 eV in r²SCAN (a full calculation may find another magnetic order, and a gap that differs by about 1 eV). The Materials Project or the COD lists a sample in that space group.", "Its opposed Cu moments are equal, as in an antiferromagnet, and it counts as ferrimagnetic only because no symmetry relates their sites.", "The band gap is indirect, from the zone-boundary point k = (0.5, 0, 0.5) to the zone-boundary point k = (0.5, 0.5, 0.5). Both edges of the gap belong to the spin of the negative moments. The least direct gap within one spin lies at the zone-boundary point k = (0.5, 0.5, 0). Here k is in the reciprocal axes of the conventional cell.", "Without a U, the gap in r²SCAN of a compound with moments on an open d shell can be several times too narrow."]}, "run_times": {"relaxation_and_ground_state": ["The learned potential PET-MAD, first guess at the structure, which DFT may not use (18 atoms): 15 s on 4 vCPUs (AMD EPYC).", "r²SCAN single point, 5 runs (18 atoms): from 13 s (100 k-points, light settings) to 24 s (128 k-points, spin-polarised, light settings) on 4 vCPUs (AMD EPYC), summing to 1.7 min.", "r²SCAN single point, 8 runs (spin-polarised): from 13 s (18 atoms, 256 k-points) to 32 s (36 atoms, 64 k-points, light settings) on 16 vCPUs (AMD EPYC), summing to 2.5 min.", "r²SCAN relaxation, 2 runs (18 atoms, 200 k-points, spin-polarised): 3.1 min (6 steps) and 5.0 min (7 steps) on 16 vCPUs (AMD EPYC).", "r²SCAN relaxation, with its SCF unconverged (18 atoms, 200 k-points, spin-polarised): 1.8 min on 16 vCPUs (AMD EPYC).", "r²SCAN single point (72 atoms, 32 k-points, spin-polarised, light settings): 3.5 min on 16 vCPUs (AMD EPYC).", "r²SCAN single point with band energies, 2 runs (18 atoms, 200 k-points, spin-polarised): 19 s (bands at 24 k-points) and 24 s (bands at 62 k-points) on 16 vCPUs (AMD EPYC).", "Together these used 4.6 vCPU-hours."]}}